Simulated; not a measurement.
{"formula": "Ca4Ce3NpN8", "space_group": "R-3m", "property": "effective masses", "method": {"name": "r²SCAN without spin–orbit coupling or phonons, as the bare bands' conductivity masses, averaged over each edge's carriers at 300 K", "program": "The DFT code and BoltzTraP2 26.3.1"}, "notes": ["A carrier's mass is the harmonic mean over directions.", "The distance to the next band is the least at one k-point, among the states within 0.1 eV of the edge.", "The masses are averaged over magnetic domains.", "The moments are held in their order, which a real crystal may have lost at 300 K. Another order, even of nearly the same energy, can halve or double a heavy mass.", "Values are capped at 50 mₑ. A heavier mass is only rough, and the interpolation's noise can make it far too light.", "The calculated cell is nearly 8 copies of a smaller one. That folds the bands, so the next band can be the same one, brought from another wavevector.", "In reality an actinide's 5f bands are much changed by spin–orbit coupling and by correlation, which are left out, so the figures for any edge that is made of them are only a rough guide.", "The remaining notes are on the crystal's structure and ground state.", "A partly filled 5f shell has several states in r²SCAN, and a calculation can end in one that is up to 0.1 eV per atom above the lowest, with another gap and another ranking of the magnetic orders.", "The ground state's moments on neptunium are the spins alone, without the orbital moments that spin–orbit coupling brings. The real moments on neptunium, and their order, may be quite different, or they may vanish.", "r²SCAN puts the filled 5f levels of neptunium too high and the empty ones too low, so the real gap may be much wider than r²SCAN's.", "With spin–orbit coupling a gap in r²SCAN is usually too narrow, so it needn't be nearer the real one than the gap without.", "r²SCAN can choose the wrong magnetic order, or give one to a crystal that really has none."], "caution": "Some of these results are doubtful; see the notes after them.", "structure": {"cell": {"a": 7.114, "c": 17.083}, "sites": [["Ca", "3a", 0, 0, 0], ["Ca", "9e", 0.5, 0, 0], ["Ce", "9d", 0.5, 0, 0.5], ["Np", "3b", 0, 0, 0.5], ["N", "6c", 0, 0, 0.2403], ["N", "18h", 0.1645, 0.8355, 0.5737]], "relaxed_in": "r²SCAN", "starting_structure": "a calculated one from the Alexandria database"}, "values": {"electron_mass_mₑ": 14, "electron_masses_by_direction_mₑ": {"in the ab plane": 23, "along c": 7.5}, "electron_density_of_states_mass_mₑ": 13, "effective_density_of_conduction_states_at_300_K_per_cm3": 1.2e+21, "distance_to_the_next_conduction_band_of_its_spin_eV": 0.01, "hole_mass_mₑ": 21, "hole_masses_by_direction_mₑ": {"in the ab plane": 15, "along c": "over 50"}, "hole_density_of_states_mass_mₑ": 11, "effective_density_of_valence_states_at_300_K_per_cm3": 9.4e+20, "distance_to_the_next_valence_band_of_its_spin_eV": 0.02}, "ground_state": {"method": "r²SCAN", "program": "dft", "energy_above_hull_meV_per_atom": 1, "magnetic_order": "antiferromagnetic", "kind_of_order_is_decided_in_this_method": false}, "notes_on_the_results": {"notes": ["Holes: 15.1 mₑ in the ab plane and 90 along c, with a harmonic mean of 20.9. Their density-of-states mass, with all bands and valleys, is 11.2 mₑ. At the edge's own wavevector, the next band of its spin lies 0.05 eV lower. Among the states within 0.1 eV of the edge, that vertical distance falls to about 0.02 eV.", "The gap of these bands, 0.64 eV, is well under HSE06's, 1.76, so their edges may be other states than the real ones, or have other shapes.", "The conduction band may be cerium's 4f, which r²SCAN misplaces.", "The remaining notes are on the crystal's structure and ground state.", "The magnetic order is undecided, since the states that were compared may fill their orbitals differently.", "The ground state's band edges weren't searched for again with spin–orbit coupling, so its gap with that may be too wide."], "on_the_method": {"known_error": "We have no test on magnets or on bands as narrow as its electrons' and holes', whose masses depend strongly on the functional, and whose real carriers often hop as small polarons."}}, "run_times": {"this_property": ["r²SCAN single point with band energies, 6 runs (32 atoms, 81 k-points, spin-polarised): from 8.2 min (bands at 160 k-points) to 25 min (bands at 241 k-points) on 16 vCPUs, summing to 85 min.", "BoltzTraP2, band interpolation and Boltzmann transport (32 atoms, 58 bands, 235 irreducible k-points): 8 s on 4 vCPUs (AMD EPYC).", "Together these used 23 vCPU-hours."]}}